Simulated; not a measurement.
{"material": "amorphous Al₀.₅Ba₀.₅O₀.₇₆N₀.₃₃ on GaN", "family": "amorphous insulators on GaN and silicon carbide", "design": {"channel": "GaN", "host": "Ba", "guest": "Al", "share": 0.5, "nitrogen": 0.3}, "what": "one periodic stack of amorphous Al₀.₅Ba₀.₅O₀.₇₆N₀.₃₃ and GaN(0001), with two interfaces", "formula": "Al28Ba28Ga120H18N140O49", "method": "Quenched from the melt with the learned potential PET-MAD, and partly relaxed in r²SCAN with the channel's inner planes held. The barriers use this stack's line-up, HSE06 edges for the channel, and dielectric-dependent PBE0 edges for the vibrating glass. The channel is two mirrored halves, whose backs are capped with hydrogen and face each other across a gap.", "check_against_measurements": {"summary": "Barriers for holes were compared with 18 photoemission values from three groups, mostly of simple oxides on GaN. A change of insulator within one group's values was 0.63 eV off, against 1.03 eV for predicting no change, but among the metal oxides alone it was hardly better than predicting no change. Barriers for electrons failed the same check (1.6 eV off, no better than no change), and oxynitrides, the interface's own dipole and the other properties are unchecked.", "properties": {"barrier for holes": {"bar": "missed, with an error in a change of 0.63 eV, where 0.5 was allowed and predicting no change gives 1.03", "least_change_taken_as_resolved": "0.65 eV"}}, "failed": {"barrier for electrons": "an error in a change of 1.63 eV, against a bar of 0.50 and 1.60 for predicting no change"}}, "known_limit": "Against 12 measured cases on GaN and SiC, ten of this method's conduction edges were within about 0.8 eV, as often high as low. MgO's was about 3 eV too low, and that of an oxide of Al and Ti 1.5 eV too high. So a change in the barrier for electrons between insulators was no better than predicting none.", "caveats": ["By our own rule, a cell is partly crystallised if its cations' strongest Bragg peak is over half a perfect crystal's. Glassy ones have 0.15 to 0.4 of it, and some lie between.", "The hybrid's gaps of these glasses can miss those of real films by about 2 eV either way. Silica's is 9.9 eV against a measured 8.9 (Afanas'ev and Stesmans, 2000), and MgO's barriers on GaN are 2.3 eV for holes and 0.1 for electrons, against a measured 1.2 and 2.8 (Supardan and colleagues, 2019)."], "against_photoemission": "This very pair wasn't compared. In the check's Al₂O₃ on GaN, the insulator's conduction edge over the channel's valence edge is 0.13 eV above the median of 3 series of measurements (whose values span 0.8 eV), and the barrier for holes is within 0.1 eV of the median of 2 series of measurements (whose values span 0.8 eV). In the check's Al₀.₆₄Ti₀.₃₆O₁.₆₈ on GaN, the insulator's conduction edge over the channel's valence edge is 1.55 eV above one group's measured value, and the barrier for holes is 0.66 eV above one group's measured value. Nitrogen moves the valence edge, and this design may miss by another amount.", "quench_ps": 13.8, "partly_crystallised": false, "strongest_bragg_peak_of_the_cations": 0.138, "barriers_ev": {"electrons": 0.925, "holes": -0.697}, "r2scan_gap_at_one_k_point_ev": 1.115, "largest_force_left_ev_angstrom": 0.06, "structure_from_learned_potential": {"lattice_angstrom": [[9.567, 5.524, 0.0], [-9.567, 5.524, 0.0], [0.0, 0.0, 52.934]], "sites_fractional": [["Ga", 0.9913, 0.4962, 0.5305], ["Ga", 0.1818, 0.8335, 0.5313], ["Ga", 0.0065, 0.0027, 0.5206], ["Ga", 0.1728, 0.3445, 0.5334], ["Ga", 0.3212, 0.6888, 0.5298], ["Ga", 0.3178, 0.1419, 0.5346], ["Ga", 0.4978, 0.4976, 0.5332], ["Ga", 0.6601, 0.8352, 0.5316], ["Ga", 0.5084, 0.0117, 0.5301], ["Ga", 0.6614, 0.3284, 0.5217], ["Ga", 0.833, 0.6709, 0.5324], ["Ga", 0.8423, 0.1703, 0.5286], ["N", 0.1491, 0.6579, 0.5154], ["N", 0.3382, 0.0001, 0.5164], ["N", 0.1718, 0.1748, 0.5187], ["N", 0.337, 0.5143, 0.5205], ["N", 0.5015, 0.8405, 0.5177], ["N", 0.4889, 0.3239, 0.5199], ["N", 0.6649, 0.6689, 0.5199], ["N", 0.833, 0.9959, 0.5174], ["N", 0.6774, 0.1704, 0.5157], ["N", 0.8261, 0.5023, 0.5177], ["N", 0.006, 0.8328, 0.5188], ["N", 0.0057, 0.3365, 0.5181], ["Ga", 0.1652, 0.6656, 0.4801], ["Ga", 0.3337, 0.0001, 0.4809], ["Ga", 0.1716, 0.172, 0.4808], ["Ga", 0.334, 0.5031, 0.4827], ["Ga", 0.4997, 0.8337, 0.4812], ["Ga", 0.4952, 0.3322, 0.4814], ["Ga", 0.6661, 0.6668, 0.4823], ["Ga", 0.8303, 0.9987, 0.48], ["Ga", 0.6671, 0.1646, 0.4793], ["Ga", 0.8354, 0.5026, 0.4805], ["Ga", 0.0013, 0.8295, 0.4807], ["Ga", 0.0021, 0.3349, 0.4814], ["N", 0.0, 0.5, 0.4689], ["N", 0.1667, 0.8333, 0.4689], ["N", 0.0, 0.0, 0.4689], ["N", 0.1667, 0.3333, 0.4689], ["N", 0.3333, 0.6667, 0.4689], ["N", 0.3333, 0.1667, 0.4689], ["N", 0.5, 0.5, 0.4689], ["N", 0.6667, 0.8333, 0.4689], ["N", 0.5, 0.0, 0.4689], ["N", 0.6667, 0.3333, 0.4689], ["N", 0.8333, 0.6667, 0.4689], ["N", 0.8333, 0.1667, 0.4689], ["Ga", 0.0, 0.5, 0.4319], ["Ga", 0.1667, 0.8333, 0.4319], ["Ga", 0.0, 0.0, 0.4319], ["Ga", 0.1667, 0.3333, 0.4319], ["Ga", 0.3333, 0.6667, 0.4319], ["Ga", 0.3333, 0.1667, 0.4319], ["Ga", 0.5, 0.5, 0.4319], ["Ga", 0.6667, 0.8333, 0.4319], ["Ga", 0.5, 0.0, 0.4319], ["Ga", 0.6667, 0.3333, 0.4319], ["Ga", 0.8333, 0.6667, 0.4319], ["Ga", 0.8333, 0.1667, 0.4319], ["N", 0.1667, 0.6667, 0.4198], ["N", 0.3333, 1.0, 0.4198], ["N", 0.1667, 0.1667, 0.4198], ["N", 0.3333, 0.5, 0.4198], ["N", 0.5, 0.8333, 0.4198], ["N", 0.5, 0.3333, 0.4198], ["N", 0.6667, 0.6667, 0.4198], ["N", 0.8333, 1.0, 0.4198], ["N", 0.6667, 0.1667, 0.4198], ["N", 0.8333, 0.5, 0.4198], ["N", 0.0, 0.8333, 0.4198], ["N", 1.0, 0.3333, 0.4198], ["Ga", 0.1667, 0.6667, 0.3829], ["Ga", 0.3333, 1.0, 0.3829], ["Ga", 0.1667, 0.1667, 0.3829], ["Ga", 0.3333, 0.5, 0.3829], ["Ga", 0.5, 0.8333, 0.3829], ["Ga", 0.5, 0.3333, 0.3829], ["Ga", 0.6667, 0.6667, 0.3829], ["Ga", 0.8333, 1.0, 0.3829], ["Ga", 0.6667, 0.1667, 0.3829], ["Ga", 0.8333, 0.5, 0.3829], ["Ga", 0.0, 0.8333, 0.3829], ["Ga", 1.0, 0.3333, 0.3829], ["N", 0.0, 0.5, 0.3708], ["N", 0.1667, 0.8333, 0.3708], ["N", 0.0, 0.0, 0.3708], ["N", 0.1667, 0.3333, 0.3708], ["N", 0.3333, 0.6667, 0.3708], ["N", 0.3333, 0.1667, 0.3708], ["N", 0.5, 0.5, 0.3708], ["N", 0.6667, 0.8333, 0.3708], ["N", 0.5, 0.0, 0.3708], ["N", 0.6667, 0.3333, 0.3708], ["N", 0.8333, 0.6667, 0.3708], ["N", 0.8333, 0.1667, 0.3708], ["Ga", 0.0, 0.5, 0.3338], ["Ga", 0.1667, 0.8333, 0.3338], ["Ga", 0.0, 0.0, 0.3338], ["Ga", 0.1667, 0.3333, 0.3338], ["Ga", 0.3333, 0.6667, 0.3338], ["Ga", 0.3333, 0.1667, 0.3338], ["Ga", 0.5, 0.5, 0.3338], ["Ga", 0.6667, 0.8333, 0.3338], ["Ga", 0.5, 0.0, 0.3338], ["Ga", 0.6667, 0.3333, 0.3338], ["Ga", 0.8333, 0.6667, 0.3338], ["Ga", 0.8333, 0.1667, 0.3338], ["N", 0.1667, 0.6667, 0.3217], ["N", 0.3333, 1.0, 0.3217], ["N", 0.1667, 0.1667, 0.3217], ["N", 0.3333, 0.5, 0.3217], ["N", 0.5, 0.8333, 0.3217], ["N", 0.5, 0.3333, 0.3217], ["N", 0.6667, 0.6667, 0.3217], ["N", 0.8333, 1.0, 0.3217], ["N", 0.6667, 0.1667, 0.3217], ["N", 0.8333, 0.5, 0.3217], ["N", 0.0, 0.8333, 0.3217], ["N", 1.0, 0.3333, 0.3217], ["H", 0.3333, 1.0, 0.3024], ["H", 0.1667, 0.1667, 0.3024], ["H", 0.3333, 0.5, 0.3024], ["H", 0.5, 0.8333, 0.3024], ["H", 0.6667, 0.6667, 0.3024], ["H", 0.6667, 0.1667, 0.3024], ["H", 0.8333, 0.5, 0.3024], ["H", 0.0, 0.8333, 0.3024], ["H", 1.0, 0.3333, 0.3024], ["Ga", 0.9965, 0.4965, 0.0006], ["Ga", 0.1635, 0.8312, 0.9961], ["Ga", 0.0025, 0.0037, 0.0009], ["Ga", 0.1646, 0.3336, 0.998], ["Ga", 0.3354, 0.6694, 0.9983], ["Ga", 0.3288, 0.1712, 0.0002], ["Ga", 0.4998, 0.5004, 0.0102], ["Ga", 0.6657, 0.8342, 0.9998], ["Ga", 0.5003, 0.0013, 0.0001], ["Ga", 0.6652, 0.3319, 0.9988], ["Ga", 0.8342, 0.6676, 0.9999], ["Ga", 0.8303, 0.1637, 0.999], ["N", 0.1663, 0.6653, 0.0106], ["N", 0.3306, 0.0014, 0.0104], ["N", 0.1663, 0.1717, 0.0133], ["N", 0.3316, 0.5014, 0.012], ["N", 0.4989, 0.8333, 0.0123], ["N", 0.5009, 0.3325, 0.0128], ["N", 0.6684, 0.6692, 0.0126], ["N", 0.8313, 0.9987, 0.012], ["N", 0.666, 0.1683, 0.0118], ["N", 0.8307, 0.4991, 0.0121], ["N", 0.0003, 0.833, 0.0115], ["N", 0.998, 0.3316, 0.0121], ["Ga", 0.1666, 0.6672, 0.0481], ["Ga", 0.3323, 0.9991, 0.048], ["Ga", 0.1667, 0.1677, 0.0493], ["Ga", 0.3288, 0.4999, 0.0497], ["Ga", 0.4998, 0.8332, 0.0489], ["Ga", 0.5003, 0.3296, 0.0502], ["Ga", 0.6706, 0.6707, 0.0502], ["Ga", 0.8335, 0.0006, 0.0488], ["Ga", 0.6671, 0.1668, 0.0487], ["Ga", 0.833, 0.4996, 0.0489], ["Ga", 0.0013, 0.8336, 0.0485], ["Ga", 0.9996, 0.3326, 0.0487], ["N", 0.0, 0.5, 0.0612], ["N", 0.1667, 0.8333, 0.0612], ["N", 0.0, 0.0, 0.0612], ["N", 0.1667, 0.3333, 0.0612], ["N", 0.3333, 0.6667, 0.0612], ["N", 0.3333, 0.1667, 0.0612], ["N", 0.5, 0.5, 0.0612], ["N", 0.6667, 0.8333, 0.0612], ["N", 0.5, 0.0, 0.0612], ["N", 0.6667, 0.3333, 0.0612], ["N", 0.8333, 0.6667, 0.0612], ["N", 0.8333, 0.1667, 0.0612], ["Ga", 0.0, 0.5, 0.0981], ["Ga", 0.1667, 0.8333, 0.0981], ["Ga", 0.0, 0.0, 0.0981], ["Ga", 0.1667, 0.3333, 0.0981], ["Ga", 0.3333, 0.6667, 0.0981], ["Ga", 0.3333, 0.1667, 0.0981], ["Ga", 0.5, 0.5, 0.0981], ["Ga", 0.6667, 0.8333, 0.0981], ["Ga", 0.5, 0.0, 0.0981], ["Ga", 0.6667, 0.3333, 0.0981], ["Ga", 0.8333, 0.6667, 0.0981], ["Ga", 0.8333, 0.1667, 0.0981], ["N", 0.1667, 0.6667, 0.1102], ["N", 0.3333, 1.0, 0.1102], ["N", 0.1667, 0.1667, 0.1102], ["N", 0.3333, 0.5, 0.1102], ["N", 0.5, 0.8333, 0.1102], ["N", 0.5, 0.3333, 0.1102], ["N", 0.6667, 0.6667, 0.1102], ["N", 0.8333, 1.0, 0.1102], ["N", 0.6667, 0.1667, 0.1102], ["N", 0.8333, 0.5, 0.1102], ["N", 0.0, 0.8333, 0.1102], ["N", 1.0, 0.3333, 0.1102], ["Ga", 0.1667, 0.6667, 0.1472], ["Ga", 0.3333, 1.0, 0.1472], ["Ga", 0.1667, 0.1667, 0.1472], ["Ga", 0.3333, 0.5, 0.1472], ["Ga", 0.5, 0.8333, 0.1472], ["Ga", 0.5, 0.3333, 0.1472], ["Ga", 0.6667, 0.6667, 0.1472], ["Ga", 0.8333, 1.0, 0.1472], ["Ga", 0.6667, 0.1667, 0.1472], ["Ga", 0.8333, 0.5, 0.1472], ["Ga", 0.0, 0.8333, 0.1472], ["Ga", 1.0, 0.3333, 0.1472], ["N", 0.0, 0.5, 0.1593], ["N", 0.1667, 0.8333, 0.1593], ["N", 0.0, 0.0, 0.1593], ["N", 0.1667, 0.3333, 0.1593], ["N", 0.3333, 0.6667, 0.1593], ["N", 0.3333, 0.1667, 0.1593], ["N", 0.5, 0.5, 0.1593], ["N", 0.6667, 0.8333, 0.1593], ["N", 0.5, 0.0, 0.1593], ["N", 0.6667, 0.3333, 0.1593], ["N", 0.8333, 0.6667, 0.1593], ["N", 0.8333, 0.1667, 0.1593], ["Ga", 0.0, 0.5, 0.1963], ["Ga", 0.1667, 0.8333, 0.1963], ["Ga", 0.0, 0.0, 0.1963], ["Ga", 0.1667, 0.3333, 0.1963], ["Ga", 0.3333, 0.6667, 0.1963], ["Ga", 0.3333, 0.1667, 0.1963], ["Ga", 0.5, 0.5, 0.1963], ["Ga", 0.6667, 0.8333, 0.1963], ["Ga", 0.5, 0.0, 0.1963], ["Ga", 0.6667, 0.3333, 0.1963], ["Ga", 0.8333, 0.6667, 0.1963], ["Ga", 0.8333, 0.1667, 0.1963], ["N", 0.1667, 0.6667, 0.2083], ["N", 0.3333, 1.0, 0.2083], ["N", 0.1667, 0.1667, 0.2083], ["N", 0.3333, 0.5, 0.2083], ["N", 0.5, 0.8333, 0.2083], ["N", 0.5, 0.3333, 0.2083], ["N", 0.6667, 0.6667, 0.2083], ["N", 0.8333, 1.0, 0.2083], ["N", 0.6667, 0.1667, 0.2083], ["N", 0.8333, 0.5, 0.2083], ["N", 0.0, 0.8333, 0.2083], ["N", 1.0, 0.3333, 0.2083], ["H", 0.3333, 1.0, 0.2276], ["H", 0.1667, 0.1667, 0.2276], ["H", 0.3333, 0.5, 0.2276], ["H", 0.5, 0.8333, 0.2276], ["H", 0.6667, 0.6667, 0.2276], ["H", 0.6667, 0.1667, 0.2276], ["H", 0.8333, 0.5, 0.2276], ["H", 0.0, 0.8333, 0.2276], ["H", 1.0, 0.3333, 0.2276], ["O", 0.5803, 0.7749, 0.7852], ["N", 0.5432, 0.0714, 0.5643], ["O", 0.6632, 0.385, 0.7662], ["O", 0.6083, 0.5574, 0.9115], ["O", 0.0302, 0.1145, 0.6144], ["Al", 0.7994, 0.5584, 0.7631], ["O", 0.9156, 0.4969, 0.6958], ["Ba", 0.5381, 0.3657, 0.7226], ["O", 0.6648, 0.3481, 0.9636], ["Ba", 0.174, 0.0561, 0.8188], ["Al", 0.5028, 0.0558, 0.8556], ["Al", 0.7672, 0.3234, 0.6908], ["O", 0.8162, 0.2627, 0.7798], ["Ba", 0.1061, 0.2603, 0.8903], ["Al", 0.2221, 0.1709, 0.685], ["N", 0.0438, 0.5433, 0.8048], ["Ba", 0.3133, 0.5423, 0.7922], ["Al", 0.9405, 0.6035, 0.7226], ["Al", 0.4617, 0.2946, 0.6605], ["Ba", 0.7628, 0.428, 0.8185], ["N", 0.51, 0.085, 0.755], ["Ba", 0.6632, 0.7498, 0.7422], ["O", 0.9728, 0.3219, 0.9201], ["N", 0.1586, 0.1255, 0.9189], ["O", 0.265, 0.825, 0.6571], ["O", 0.1654, 0.8191, 0.962], ["N", 0.6958, 0.7746, 0.8379], ["Al", 0.109, 0.6879, 0.7795], ["N", 0.2519, 0.2377, 0.7182], ["Ba", 0.02, 0.8008, 0.6703], ["N", 0.7763, 0.6569, 0.788], ["N", 0.4428, 0.9436, 0.7013], ["N", 0.7136, 0.0936, 0.6117], ["O", 0.4629, 0.5687, 0.7133], ["Ba", 0.8604, 0.869, 0.9358], ["Al", 0.7132, 0.472, 0.6454], ["O", 0.7849, 0.6118, 0.7313], ["Ba", 0.155, 0.9517, 0.884], ["O", 0.9778, 0.7974, 0.8323], ["O", 0.3653, 0.6146, 0.8384], ["Ba", 0.2884, 0.2448, 0.5988], ["O", 0.05, 0.0414, 0.6788], ["Al", 0.4469, 0.8895, 0.8926], ["O", 0.2622, 0.7896, 0.8944], ["Ba", 0.0498, 0.6852, 0.5899], ["Al", 0.5154, 0.8435, 0.9534], ["Al", 0.3074, 0.4125, 0.7027], ["N", 0.2517, 0.0443, 0.5668], ["Ba", 0.4129, 0.6368, 0.5842], ["N", 0.8095, 0.4082, 0.6263], ["O", 0.9779, 0.0223, 0.8571], ["Ba", 0.4622, 0.9401, 0.7933], ["Ba", 0.8079, 0.0698, 0.8301], ["O", 0.5021, 0.4813, 0.5676], ["O", 0.5164, 0.9927, 0.9656], ["O", 0.3671, 0.6839, 0.9634], ["Ba", 0.8707, 0.0297, 0.6491], ["Ba", 0.1586, 0.6327, 0.9323], ["N", 0.1578, 0.338, 0.9623], ["Ba", 0.1856, 0.7052, 0.8452], ["O", 0.5315, 0.3871, 0.6308], ["O", 0.4848, 0.0708, 0.8898], ["Al", 0.6883, 0.244, 0.7574], ["O", 0.5221, 0.876, 0.9209], ["O", 0.1891, 0.3568, 0.5677], ["Ba", 0.5308, 0.6191, 0.6609], ["Al", 0.9817, 0.4214, 0.7772], ["Ba", 0.9245, 0.9519, 0.5789], ["Al", 0.82, 0.4988, 0.9537], ["Al", 0.7127, 0.7701, 0.803], ["O", 0.7699, 0.6531, 0.6493], ["N", 0.6364, 0.3562, 0.6745], ["O", 0.5408, 0.0794, 0.6481], ["O", 0.8476, 0.145, 0.5627], ["O", 0.1998, 0.6014, 0.6192], ["N", 0.7262, 0.234, 0.7217], ["Ba", 0.2762, 0.6941, 0.7218], ["Al", 0.5585, 0.0689, 0.7229], ["O", 0.643, 0.1803, 0.8378], ["O", 0.0284, 0.0251, 0.9671], ["O", 0.3372, 0.1117, 0.6702], ["N", 0.886, 0.7478, 0.8845], ["N", 0.3385, 0.3554, 0.6708], ["Ba", 0.34, 0.0315, 0.9393], ["Al", 0.6818, 0.0453, 0.577], ["O", 0.8501, 0.6889, 0.5668], ["O", 0.6517, 0.8186, 0.9648], ["O", 0.8382, 0.1719, 0.9643], ["O", 0.1044, 0.3775, 0.7664], ["Al", 0.9902, 0.3181, 0.953], ["N", 0.9675, 0.5573, 0.7555], ["Al", 0.4017, 0.9889, 0.6713], ["O", 0.9603, 0.4663, 0.9649], ["Al", 0.9489, 0.8009, 0.7987], ["O", 0.172, 0.4513, 0.7012], ["O", 0.0791, 0.7672, 0.714], ["O", 0.8223, 0.236, 0.6668], ["Al", 0.8679, 0.8248, 0.8546], ["O", 0.8162, 0.6457, 0.9653], ["O", 0.9493, 0.4753, 0.5641], ["Al", 0.3615, 0.9602, 0.5746], ["Ba", 0.4815, 0.4941, 0.949], ["Ba", 0.7016, 0.1932, 0.9253], ["O", 0.8865, 0.9277, 0.7983], ["Ba", 0.0649, 0.4664, 0.6608], ["Al", 0.5273, 0.7471, 0.8479], ["Ba", 0.9895, 0.3263, 0.5961], ["N", 0.1204, 0.8603, 0.7846], ["O", 0.3682, 0.9104, 0.6076], ["O", 0.8357, 0.51, 0.9209], ["Al", 0.5397, 0.9756, 0.6226], ["Al", 0.7708, 0.5953, 0.9017], ["Al", 0.7208, 0.2266, 0.6388], ["Ba", 0.0048, 0.2427, 0.7287], ["Al", 0.311, 0.7662, 0.6304], ["O", 0.4878, 0.8002, 0.6323], ["Al", 0.1618, 0.1774, 0.952], ["Ba", 0.2262, 0.9914, 0.74], ["N", 0.2755, 0.7806, 0.5586], ["Ba", 0.6812, 0.4097, 0.583], ["O", 0.3275, 0.2113, 0.9663], ["O", 0.3368, 0.0013, 0.8411], ["O", 0.2803, 0.7289, 0.7694], ["O", 0.6532, 0.8695, 0.5671], ["N", 0.52, 0.8943, 0.8605]]}, "structure_after_r2scan": {"lattice_angstrom": [[9.567, 5.524, 0.0], [-9.567, 5.524, 0.0], [0.0, 0.0, 52.934]], "sites_fractional": [["Ga", 0.9917, 0.4942, 0.5311], ["Ga", 0.1811, 0.8309, 0.5318], ["Ga", 0.0056, 0.0011, 0.521], ["Ga", 0.1729, 0.3423, 0.5338], ["Ga", 0.3209, 0.6871, 0.5303], ["Ga", 0.3176, 0.1396, 0.5354], ["Ga", 0.4985, 0.496, 0.5336], ["Ga", 0.6601, 0.8332, 0.5317], ["Ga", 0.5087, 0.0101, 0.5305], ["Ga", 0.6617, 0.328, 0.5223], ["Ga", 0.8338, 0.6693, 0.5328], ["Ga", 0.8419, 0.1688, 0.5292], ["N", 0.1492, 0.6559, 0.5155], ["N", 0.338, 0.9983, 0.5168], ["N", 0.1719, 0.1727, 0.5191], ["N", 0.3372, 0.513, 0.5208], ["N", 0.501, 0.8385, 0.5179], ["N", 0.4891, 0.323, 0.5199], ["N", 0.6656, 0.6674, 0.52], ["N", 0.8323, 0.9948, 0.5175], ["N", 0.6772, 0.1697, 0.5161], ["N", 0.8271, 0.5012, 0.5179], ["N", 0.0065, 0.832, 0.519], ["N", 0.0056, 0.3345, 0.5184], ["Ga", 0.1649, 0.6653, 0.4803], ["Ga", 0.3338, 1.0, 0.4812], ["Ga", 0.1716, 0.1719, 0.4812], ["Ga", 0.334, 0.5031, 0.483], ["Ga", 0.4996, 0.8337, 0.4814], ["Ga", 0.4953, 0.3319, 0.4816], ["Ga", 0.6662, 0.6667, 0.4825], ["Ga", 0.8302, 0.9987, 0.4803], ["Ga", 0.6672, 0.1647, 0.4797], ["Ga", 0.8354, 0.5025, 0.4808], ["Ga", 0.0014, 0.8293, 0.4811], ["Ga", 0.0022, 0.3348, 0.4817], ["N", 0.0, 0.5, 0.4689], ["N", 0.1667, 0.8333, 0.4689], ["N", 0.0, 0.0, 0.4689], ["N", 0.1667, 0.3333, 0.4689], ["N", 0.3333, 0.6667, 0.4689], ["N", 0.3333, 0.1667, 0.4689], ["N", 0.5, 0.5, 0.4689], ["N", 0.6667, 0.8333, 0.4689], ["N", 0.5, 0.0, 0.4689], ["N", 0.6667, 0.3333, 0.4689], ["N", 0.8333, 0.6667, 0.4689], ["N", 0.8333, 0.1667, 0.4689], ["Ga", 0.0, 0.5, 0.4319], ["Ga", 0.1667, 0.8333, 0.4319], ["Ga", 0.0, 0.0, 0.4319], ["Ga", 0.1667, 0.3333, 0.4319], ["Ga", 0.3333, 0.6667, 0.4319], ["Ga", 0.3333, 0.1667, 0.4319], ["Ga", 0.5, 0.5, 0.4319], ["Ga", 0.6667, 0.8333, 0.4319], ["Ga", 0.5, 0.0, 0.4319], ["Ga", 0.6667, 0.3333, 0.4319], ["Ga", 0.8333, 0.6667, 0.4319], ["Ga", 0.8333, 0.1667, 0.4319], ["N", 0.1667, 0.6667, 0.4198], ["N", 0.3333, 1.0, 0.4198], ["N", 0.1667, 0.1667, 0.4198], ["N", 0.3333, 0.5, 0.4198], ["N", 0.5, 0.8333, 0.4198], ["N", 0.5, 0.3333, 0.4198], ["N", 0.6667, 0.6667, 0.4198], ["N", 0.8333, 1.0, 0.4198], ["N", 0.6667, 0.1667, 0.4198], ["N", 0.8333, 0.5, 0.4198], ["N", 0.0, 0.8333, 0.4198], ["N", 1.0, 0.3333, 0.4198], ["Ga", 0.1667, 0.6667, 0.3829], ["Ga", 0.3333, 1.0, 0.3829], ["Ga", 0.1667, 0.1667, 0.3829], ["Ga", 0.3333, 0.5, 0.3829], ["Ga", 0.5, 0.8333, 0.3829], ["Ga", 0.5, 0.3333, 0.3829], ["Ga", 0.6667, 0.6667, 0.3829], ["Ga", 0.8333, 1.0, 0.3829], ["Ga", 0.6667, 0.1667, 0.3829], ["Ga", 0.8333, 0.5, 0.3829], ["Ga", 0.0, 0.8333, 0.3829], ["Ga", 1.0, 0.3333, 0.3829], ["N", 0.0, 0.5, 0.3708], ["N", 0.1667, 0.8333, 0.3708], ["N", 0.0, 0.0, 0.3708], ["N", 0.1667, 0.3333, 0.3708], ["N", 0.3333, 0.6667, 0.3708], ["N", 0.3333, 0.1667, 0.3708], ["N", 0.5, 0.5, 0.3708], ["N", 0.6667, 0.8333, 0.3708], ["N", 0.5, 0.0, 0.3708], ["N", 0.6667, 0.3333, 0.3708], ["N", 0.8333, 0.6667, 0.3708], ["N", 0.8333, 0.1667, 0.3708], ["Ga", 0.0, 0.5, 0.3338], ["Ga", 0.1667, 0.8333, 0.3338], ["Ga", 0.0, 0.0, 0.3338], ["Ga", 0.1667, 0.3333, 0.3338], ["Ga", 0.3333, 0.6667, 0.3338], ["Ga", 0.3333, 0.1667, 0.3338], ["Ga", 0.5, 0.5, 0.3338], ["Ga", 0.6667, 0.8333, 0.3338], ["Ga", 0.5, 0.0, 0.3338], ["Ga", 0.6667, 0.3333, 0.3338], ["Ga", 0.8333, 0.6667, 0.3338], ["Ga", 0.8333, 0.1667, 0.3338], ["N", 0.1667, 0.6667, 0.3217], ["N", 0.3333, 1.0, 0.3217], ["N", 0.1667, 0.1667, 0.3217], ["N", 0.3333, 0.5, 0.3217], ["N", 0.5, 0.8333, 0.3217], ["N", 0.5, 0.3333, 0.3217], ["N", 0.6667, 0.6667, 0.3217], ["N", 0.8333, 1.0, 0.3217], ["N", 0.6667, 0.1667, 0.3217], ["N", 0.8333, 0.5, 0.3217], ["N", 0.0, 0.8333, 0.3217], ["N", 1.0, 0.3333, 0.3217], ["H", 0.3333, 1.0, 0.3024], ["H", 0.1667, 0.1667, 0.3024], ["H", 0.3333, 0.5, 0.3024], ["H", 0.5, 0.8333, 0.3024], ["H", 0.6667, 0.6667, 0.3024], ["H", 0.6667, 0.1667, 0.3024], ["H", 0.8333, 0.5, 0.3024], ["H", 0.0, 0.8333, 0.3024], ["H", 1.0, 0.3333, 0.3024], ["Ga", 0.9974, 0.4965, 0.0006], ["Ga", 0.1638, 0.8299, 0.9963], ["Ga", 0.0035, 0.0035, 0.0007], ["Ga", 0.1646, 0.3329, 0.9978], ["Ga", 0.336, 0.6694, 0.9983], ["Ga", 0.3293, 0.1707, 0.9999], ["Ga", 0.5002, 0.5008, 0.0098], ["Ga", 0.6666, 0.8345, 0.9997], ["Ga", 0.501, 0.001, 0.9997], ["Ga", 0.6669, 0.3332, 0.9986], ["Ga", 0.8353, 0.6685, 0.9996], ["Ga", 0.8306, 0.1636, 0.999], ["N", 0.167, 0.6647, 0.0108], ["N", 0.3314, 0.0013, 0.0104], ["N", 0.1675, 0.1718, 0.0132], ["N", 0.3318, 0.5012, 0.012], ["N", 0.4999, 0.8337, 0.0124], ["N", 0.5016, 0.3328, 0.0126], ["N", 0.6692, 0.6693, 0.0126], ["N", 0.8324, 0.9989, 0.0119], ["N", 0.6663, 0.1685, 0.0117], ["N", 0.8322, 0.5, 0.0121], ["N", 0.0012, 0.8332, 0.0116], ["N", 0.9984, 0.3314, 0.0121], ["Ga", 0.1667, 0.6671, 0.0481], ["Ga", 0.3324, 0.9992, 0.0478], ["Ga", 0.1666, 0.1677, 0.0491], ["Ga", 0.3288, 0.4999, 0.0495], ["Ga", 0.4998, 0.8335, 0.0488], ["Ga", 0.5003, 0.3296, 0.0499], ["Ga", 0.6707, 0.6707, 0.05], ["Ga", 0.8337, 0.0007, 0.0487], ["Ga", 0.667, 0.1667, 0.0485], ["Ga", 0.8333, 0.4998, 0.0488], ["Ga", 0.0014, 0.8337, 0.0484], ["Ga", 0.9995, 0.3326, 0.0486], ["N", 0.0, 0.5, 0.0612], ["N", 0.1667, 0.8333, 0.0612], ["N", 0.0, 0.0, 0.0612], ["N", 0.1667, 0.3333, 0.0612], ["N", 0.3333, 0.6667, 0.0612], ["N", 0.3333, 0.1667, 0.0612], ["N", 0.5, 0.5, 0.0612], ["N", 0.6667, 0.8333, 0.0612], ["N", 0.5, 0.0, 0.0612], ["N", 0.6667, 0.3333, 0.0612], ["N", 0.8333, 0.6667, 0.0612], ["N", 0.8333, 0.1667, 0.0612], ["Ga", 0.0, 0.5, 0.0981], ["Ga", 0.1667, 0.8333, 0.0981], ["Ga", 0.0, 0.0, 0.0981], ["Ga", 0.1667, 0.3333, 0.0981], ["Ga", 0.3333, 0.6667, 0.0981], ["Ga", 0.3333, 0.1667, 0.0981], ["Ga", 0.5, 0.5, 0.0981], ["Ga", 0.6667, 0.8333, 0.0981], ["Ga", 0.5, 0.0, 0.0981], ["Ga", 0.6667, 0.3333, 0.0981], ["Ga", 0.8333, 0.6667, 0.0981], ["Ga", 0.8333, 0.1667, 0.0981], ["N", 0.1667, 0.6667, 0.1102], ["N", 0.3333, 1.0, 0.1102], ["N", 0.1667, 0.1667, 0.1102], ["N", 0.3333, 0.5, 0.1102], ["N", 0.5, 0.8333, 0.1102], ["N", 0.5, 0.3333, 0.1102], ["N", 0.6667, 0.6667, 0.1102], ["N", 0.8333, 1.0, 0.1102], ["N", 0.6667, 0.1667, 0.1102], ["N", 0.8333, 0.5, 0.1102], ["N", 0.0, 0.8333, 0.1102], ["N", 1.0, 0.3333, 0.1102], ["Ga", 0.1667, 0.6667, 0.1472], ["Ga", 0.3333, 1.0, 0.1472], ["Ga", 0.1667, 0.1667, 0.1472], ["Ga", 0.3333, 0.5, 0.1472], ["Ga", 0.5, 0.8333, 0.1472], ["Ga", 0.5, 0.3333, 0.1472], ["Ga", 0.6667, 0.6667, 0.1472], ["Ga", 0.8333, 1.0, 0.1472], ["Ga", 0.6667, 0.1667, 0.1472], ["Ga", 0.8333, 0.5, 0.1472], ["Ga", 0.0, 0.8333, 0.1472], ["Ga", 1.0, 0.3333, 0.1472], ["N", 0.0, 0.5, 0.1593], ["N", 0.1667, 0.8333, 0.1593], ["N", 0.0, 0.0, 0.1593], ["N", 0.1667, 0.3333, 0.1593], ["N", 0.3333, 0.6667, 0.1593], ["N", 0.3333, 0.1667, 0.1593], ["N", 0.5, 0.5, 0.1593], ["N", 0.6667, 0.8333, 0.1593], ["N", 0.5, 0.0, 0.1593], ["N", 0.6667, 0.3333, 0.1593], ["N", 0.8333, 0.6667, 0.1593], ["N", 0.8333, 0.1667, 0.1593], ["Ga", 0.0, 0.5, 0.1963], ["Ga", 0.1667, 0.8333, 0.1963], ["Ga", 0.0, 0.0, 0.1963], ["Ga", 0.1667, 0.3333, 0.1963], ["Ga", 0.3333, 0.6667, 0.1963], ["Ga", 0.3333, 0.1667, 0.1963], ["Ga", 0.5, 0.5, 0.1963], ["Ga", 0.6667, 0.8333, 0.1963], ["Ga", 0.5, 0.0, 0.1963], ["Ga", 0.6667, 0.3333, 0.1963], ["Ga", 0.8333, 0.6667, 0.1963], ["Ga", 0.8333, 0.1667, 0.1963], ["N", 0.1667, 0.6667, 0.2083], ["N", 0.3333, 1.0, 0.2083], ["N", 0.1667, 0.1667, 0.2083], ["N", 0.3333, 0.5, 0.2083], ["N", 0.5, 0.8333, 0.2083], ["N", 0.5, 0.3333, 0.2083], ["N", 0.6667, 0.6667, 0.2083], ["N", 0.8333, 1.0, 0.2083], ["N", 0.6667, 0.1667, 0.2083], ["N", 0.8333, 0.5, 0.2083], ["N", 0.0, 0.8333, 0.2083], ["N", 1.0, 0.3333, 0.2083], ["H", 0.3333, 1.0, 0.2276], ["H", 0.1667, 0.1667, 0.2276], ["H", 0.3333, 0.5, 0.2276], ["H", 0.5, 0.8333, 0.2276], ["H", 0.6667, 0.6667, 0.2276], ["H", 0.6667, 0.1667, 0.2276], ["H", 0.8333, 0.5, 0.2276], ["H", 0.0, 0.8333, 0.2276], ["H", 1.0, 0.3333, 0.2276], ["O", 0.5895, 0.7622, 0.7852], ["N", 0.5427, 0.0648, 0.5649], ["O", 0.6641, 0.3677, 0.769], ["O", 0.6039, 0.534, 0.9106], ["O", 0.0318, 0.1063, 0.6157], ["Al", 0.8042, 0.5397, 0.7659], ["O", 0.9183, 0.4808, 0.6973], ["Ba", 0.5423, 0.3529, 0.7251], ["O", 0.6679, 0.3534, 0.9637], ["Ba", 0.1762, 0.0585, 0.8178], ["Al", 0.5087, 0.0579, 0.8568], ["Al", 0.7672, 0.3103, 0.6922], ["O", 0.8128, 0.2368, 0.7821], ["Ba", 0.097, 0.2505, 0.8891], ["Al", 0.219, 0.1557, 0.6875], ["N", 0.035, 0.5239, 0.8085], ["Ba", 0.3263, 0.5221, 0.794], ["Al", 0.9475, 0.5822, 0.7253], ["Al", 0.4588, 0.2828, 0.6626], ["Ba", 0.7704, 0.4335, 0.8242], ["N", 0.5091, 0.0667, 0.7564], ["Ba", 0.6805, 0.7439, 0.7434], ["O", 0.9684, 0.3162, 0.9201], ["N", 0.1544, 0.1196, 0.9187], ["O", 0.2663, 0.8166, 0.6579], ["O", 0.1658, 0.812, 0.9623], ["N", 0.7026, 0.7787, 0.8382], ["Al", 0.1085, 0.6639, 0.7821], ["N", 0.252, 0.2219, 0.7207], ["Ba", 0.0206, 0.7802, 0.6736], ["N", 0.7843, 0.6428, 0.7907], ["N", 0.4454, 0.9347, 0.7023], ["N", 0.713, 0.0805, 0.6124], ["O", 0.4687, 0.5537, 0.7153], ["Ba", 0.8614, 0.8793, 0.9341], ["Al", 0.7117, 0.4576, 0.647], ["O", 0.7933, 0.5945, 0.734], ["Ba", 0.1594, 0.9514, 0.883], ["O", 0.9849, 0.7977, 0.8348], ["O", 0.3736, 0.6114, 0.8385], ["Ba", 0.2896, 0.2414, 0.6004], ["O", 0.0464, 0.0227, 0.6816], ["Al", 0.4467, 0.8841, 0.8926], ["O", 0.2618, 0.7865, 0.8945], ["Ba", 0.0464, 0.6752, 0.5921], ["Al", 0.5153, 0.8405, 0.9532], ["Al", 0.3089, 0.3976, 0.7055], ["N", 0.2558, 0.0434, 0.5676], ["Ba", 0.4132, 0.6318, 0.5851], ["N", 0.804, 0.3935, 0.6267], ["O", 0.9828, 0.0261, 0.8568], ["Ba", 0.4531, 0.9213, 0.7952], ["Ba", 0.8132, 0.0743, 0.8273], ["O", 0.504, 0.4786, 0.5679], ["O", 0.5146, 0.99, 0.9653], ["O", 0.3675, 0.6816, 0.9637], ["Ba", 0.8711, 0.0162, 0.6512], ["Ba", 0.1593, 0.6265, 0.9317], ["N", 0.1569, 0.3354, 0.9622], ["Ba", 0.1963, 0.7079, 0.8446], ["O", 0.5283, 0.3771, 0.633], ["O", 0.4854, 0.0657, 0.8911], ["Al", 0.6874, 0.2257, 0.7599], ["O", 0.5216, 0.8665, 0.9207], ["O", 0.1883, 0.3511, 0.5682], ["Ba", 0.5334, 0.6053, 0.6634], ["Al", 0.9786, 0.3968, 0.7819], ["Ba", 0.9268, 0.9498, 0.5796], ["Al", 0.8251, 0.5026, 0.9536], ["Al", 0.7224, 0.7624, 0.8038], ["O", 0.7725, 0.6396, 0.6511], ["N", 0.6349, 0.3445, 0.6764], ["O", 0.5408, 0.0674, 0.6489], ["O", 0.8463, 0.1411, 0.5632], ["O", 0.198, 0.5877, 0.6206], ["N", 0.728, 0.2217, 0.7235], ["Ba", 0.2939, 0.6877, 0.7249], ["Al", 0.5612, 0.0568, 0.7242], ["O", 0.6592, 0.1853, 0.8417], ["O", 0.0308, 0.0236, 0.9671], ["O", 0.3359, 0.0999, 0.672], ["N", 0.882, 0.7571, 0.8865], ["N", 0.332, 0.341, 0.6728], ["Ba", 0.3329, 0.0225, 0.9386], ["Al", 0.6811, 0.0381, 0.5776], ["O", 0.8559, 0.6885, 0.5671], ["O", 0.6527, 0.8185, 0.965], ["O", 0.8368, 0.1711, 0.9645], ["O", 0.1001, 0.3451, 0.7735], ["Al", 0.9889, 0.3146, 0.9528], ["N", 0.9703, 0.5317, 0.7583], ["Al", 0.4027, 0.9794, 0.6724], ["O", 0.9619, 0.4654, 0.965], ["Al", 0.958, 0.7886, 0.8008], ["O", 0.1765, 0.441, 0.7056], ["O", 0.0877, 0.7461, 0.7169], ["O", 0.8219, 0.2243, 0.6674], ["Al", 0.8712, 0.8298, 0.8555], ["O", 0.8192, 0.6484, 0.9651], ["O", 0.9498, 0.4703, 0.5647], ["Al", 0.3611, 0.9544, 0.5755], ["Ba", 0.4856, 0.4885, 0.9486], ["Ba", 0.6984, 0.1975, 0.925], ["O", 0.8975, 0.9168, 0.798], ["Ba", 0.0741, 0.4461, 0.6643], ["Al", 0.5332, 0.7478, 0.848], ["Ba", 0.989, 0.3192, 0.5976], ["N", 0.1301, 0.8412, 0.7875], ["O", 0.3698, 0.8959, 0.6081], ["O", 0.8448, 0.5144, 0.9208], ["Al", 0.5401, 0.9616, 0.6239], ["Al", 0.774, 0.5964, 0.9021], ["Al", 0.7202, 0.2129, 0.6395], ["Ba", 0.0066, 0.2315, 0.7334], ["Al", 0.3102, 0.7531, 0.6317], ["O", 0.4868, 0.7861, 0.6337], ["Al", 0.1622, 0.1758, 0.9515], ["Ba", 0.2284, 0.9749, 0.7419], ["N", 0.2712, 0.7766, 0.559], ["Ba", 0.6792, 0.3987, 0.5842], ["O", 0.3281, 0.2084, 0.9659], ["O", 0.3473, 0.016, 0.8416], ["O", 0.2794, 0.7001, 0.773], ["O", 0.6532, 0.8642, 0.5671], ["N", 0.5152, 0.8898, 0.8603]]}, "definitions": "The barrier for holes is the channel's valence edge less the insulator's, and that for electrons is the insulator's conduction edge less the channel's. By our own rule, the glass's valence edge passes over one filled level for every 20 anions, which in oxides usually puts it 0.2 to 0.7 eV under the highest, and with nitrogen can put it further. Its conduction edge passes over up to as many empty levels that are spread over fewer than ten atoms.", "run_times": ["r²SCAN and HSE06 on the channel's crystal (4 atoms): 11 s on 16 vCPUs (Intel Xeon).", "melt, quench and vibrations of the glass with PET-MAD, 6 runs (108 atoms): 1,152 to 2,392 s each on 4 vCPUs (AMD EPYC, Intel Xeon).", "r²SCAN relaxation of the glass in the DFT code, 6 runs (108 atoms): 239 to 1,113 s each on 16 vCPUs (AMD EPYC, Intel Xeon).", "levels of the glass in the DFT code, once with HSE06 and twice with dielectric-dependent PBE0, 6 runs (108 atoms): 240 to 511 s each on 16 vCPUs (AMD EPYC, Intel Xeon).", "melt and quench of the insulator on the channel with PET-MAD, 10 runs (293 atoms): 1,005 to 2,079 s each on 16 vCPUs (AMD EPYC, Intel Xeon).", "r²SCAN relaxation of the stack in the DFT code, 10 runs (383 atoms): 418 to 1,424 s each on 16 vCPUs (AMD EPYC, Intel Xeon)."]}